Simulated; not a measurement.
{"formula": "Fe4N", "space_group": "C2/m", "property": "relaxed structure and ground state", "method": {"name": "PBE0", "program": "dft", "in_general": "The crystal is relaxed with density functional theory in a plane-wave PAW code, using PBE0, a hybrid functional with a quarter of exact exchange, with spin. DFT starts from a learned potential's guess (PET-MAD or PET-OMat) where that lies near the starting structure, and from the starting structure too where the guess goes far. A few collinear magnetic orders are tried wherever a moment survives, and the relaxation keeps the starting symmetry unless such an order lowers it. All this is at 0 K, for perfectly ordered crystals, without zero-point energy, spin–orbit coupling, a Hubbard U or long-range dispersion forces. Here r²SCAN relaxes each crystal first and searches its magnetic orders. PBE0 then relaxes it again on a coarser k-mesh, and its energy is corrected to the usual mesh by the change that r²SCAN shows between the two. In HSE06, where we tested it, that leaves an error of about 2 meV per atom in an insulator, and up to 20 in a metal. Where both functionals give a crystal no moments and a gap of over 0.15 eV, and r²SCAN shows that the coarser mesh displaces its structure, that is corrected in the same way.", "caveats": ["This is the accepted structure, with N in an octahedron of Fe. It has also been described in P-43m."]}, "notes": ["PBE0 began from r²SCAN's result, and ran on a coarser k-mesh. Its energy is corrected to the usual mesh by the change that r²SCAN shows between the two, which in a metal leaves it uncertain by 5 to 20 meV per atom."], "values": {"volume_Å3_per_atom": 11.27, "density_g_per_cm3": 6.99, "formation_energy_eV_per_atom": -0.063, "band_gap_eV": 0.0, "magnetic_order": "ferromagnetic", "net_spin_moment_μB_per_formula_unit": 11.41, "largest_atomic_spin_moment_μB": 3.25}, "structure": {"cell": {"a": 5.332, "b": 5.493, "c": 3.862, "beta": 94.79}, "sites": [["Fe", "2a", 0, 0, 0], ["Fe", "2b", 0, 0.5, 0], ["Fe", "4f", 0.25, 0.25, 0.5], ["N", "2c", 0, 0, 0.5]], "relaxed_in": "PBE0", "starting_structure": "a calculated one from the Alexandria database", "before_relaxation": {"space_group": "Pm-3m", "cell": {"a": 3.793}, "sites": [["Fe", "1a", 0, 0, 0], ["Fe", "3c", 0, 0.5, 0.5], ["N", "1b", 0.5, 0.5, 0.5]]}}, "notes_on_the_results": {"notes": ["Relaxed Fe₄N: space group C2/m, 5 atoms in the primitive cell, 11.27 Å³ per atom, 6.99 g/cm³", "The crystal began in space group Pm-3m with 5 atoms in the primitive cell, and lost some of that symmetry.", "Neighbours: Fe1 has 2 N at 1.93 Å (180° apart) and 12 Fe at 2.64 to 2.80 Å. Fe2 has 12 Fe at 2.64 to 2.80 Å. Fe3 has 2 N at 1.91 Å (180° apart) and 12 Fe at 2.64 to 2.80 Å. N has 6 Fe (4 at 1.91 and 2 at 1.93 Å) [NFe₆ octahedron, angles 87 to 93°].", "Formation energy: −0.063 eV per atom, from ferromagnetic bcc Fe (space group Im-3m) and N₂ molecules.", "Magnetism: ferromagnetic, with a net moment of 11.41 μB per formula unit (μ₀M = 2.359 T). The pairs that N bridges at over 140° are Fe–N–Fe at 3.83 Å (180°) and 3.86 Å (180°). The moments within atomic spheres, whose radii are about 0.4 of each atom's shortest bond and so grow with it, are Fe2 3.25, Fe3 2.73, Fe1 2.76 μB. r²SCAN searched the magnetic orders from 11 collinear starts, and its best with opposed spins was then relaxed in PBE0 too. In PBE0 that lies 140 meV per Fe above parallel spins, give or take 25 on these k-meshes. In r²SCAN itself, the best order with opposed spins lies 272 meV per Fe above parallel spins.", "The d or f electrons can settle in several states. Started from orbitals that a U had ordered, they end 12 meV per atom lower than from the usual start, before PBE0 moves any atom, and that state is given. The U itself isn't in the result. In a metal so small a difference may come from the coarse k-mesh, so the other state may be the lower.", "r²SCAN had relaxed the crystal to 10.90 Å³ per atom.", "Band gap (PBE0): none, so it is a metal."]}, "run_times": {"this_calculation": ["The learned potential PET-OMat, first guess at the structure, which DFT may not use (5 atoms): 9 s on 4 vCPUs (AMD EPYC).", "r²SCAN single point, 17 runs: from 3 s (5 atoms, 9×9×9 k-mesh, light settings) to 36 s (10 atoms, 7×7×7 k-mesh, spin-polarised, light settings) on 4 vCPUs, summing to 3.6 min.", "r²SCAN single point, 3 runs (spin-polarised): from 13 s (20 atoms, 256 k-points, light settings) to 40 s (5 atoms, 1,404 k-points) on 16 vCPUs (Intel Xeon), summing to 68 s.", "r²SCAN relaxation, 2 runs (5 atoms, 686 k-points, spin-polarised): 7 s (5 steps) and 15 s (6 steps) on 4 vCPUs (AMD EPYC).", "r²SCAN relaxation (10 atoms, 384 k-points, spin-polarised, 7 steps): 16 s on 16 vCPUs (AMD EPYC).", "r²SCAN single point, 3 runs (5 atoms, spin-polarised): from 10 s to 52 s (both of those: 9×9×9 k-mesh, light settings) on 4 vCPUs, summing to 87 s.", "r²SCAN relaxation (5 atoms, 686 k-points, spin-polarised, 8 steps): 81 s on 4 vCPUs (AMD EPYC).", "PBE0 single point, 4 runs (5 atoms, 256 k-points, spin-polarised): 64 s to 17 min each on 16 vCPUs, summing to 33 min.", "PBEsol+U single point, 4 runs (5 atoms, 54 k-points, spin-polarised): 16 s to 2.5 min each on 4 vCPUs, summing to 4.0 min.", "PBEsol+U search for the lowest filling of the orbitals, 2 runs (5 atoms, 54 k-points, spin-polarised, light settings): 41 s to 2.0 min each on 4 vCPUs (AMD EPYC).", "PBEsol+U single point (5 atoms, 54 k-points, spin-polarised): 16 s on 4 vCPUs (Intel Xeon).", "PBE0 relaxation, 2 runs (5 atoms, 256 k-points, spin-polarised): 25 min (11 steps) and 96 min (10 steps) on 16 vCPUs (Intel Xeon).", "Together these used 42 vCPU-hours."]}}